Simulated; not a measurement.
{"series": "Quadrupole couplings: oxygen vacancies in amorphous InGaZnO₄ (cooled at 3 K/ps)", "what_changes": "the site", "about": "These values are gathered from the members' own records, and the series may have further members that aren't given here. A pair of members is compared in the methods that have both. The methods disagree on it if two put it in opposite orders, each by more than any stated margin, and it's otherwise too close to tell if one is within that margin. Signs are counted likewise. A percentage is null where the mean size is within the margin. Agreement between methods doesn't show that they're right.", "quantities": [{"quantity": "the size of ⁷¹Ga's C_Q at a metal with a share of the trapped electrons at charge 0, in MHz", "methods_and_checks": ["Plane-wave PAW DFT in VASP 6.6.1, with the potentials In_d, Ga_d_GW, Zn, O and H, at 450 eV, in a periodic amorphous cell of about 72 metal atoms, made self-consistent at the one k-point (¼, ¼, ¼). Each run begins with a rough one in PBEsol, which in a charged cell gives a BRMIX warning, as it starts from neutral atoms. Every run is a single point at a structure that r²SCAN relaxed in our DFT code, in a cell that a learned potential had quenched. A defect's structure is a minimum from a search about one site. It needn't be the lowest there, nor its charge the stable one. The cell has one defect for about 100 O, and a uniform background cancels any charge. Its O are matched to the perfect film's by the least movement, which also names any vacant site, and a distance from the defect is from the nearest of that site and its H. r²SCAN and LAK are meta-GGAs, and HSE06 is a screened hybrid. A quadrupole coupling, as NMR sees it, is C_Q = eQV_zz/h, where V_zz is the largest principal value in size of the electric field gradient at the nucleus, with the atoms at rest and no spin. η is that tensor's asymmetry, from 0 to 1, and near 1 the sign of C_Q means little. Q is 2.85783 for ²H, −25.58 for ¹⁷O, 772 for ¹¹⁵In, 107 for ⁷¹Ga and 122 for ⁶⁷Zn, in mb (Pyykkö, Mol. Phys. 116, 1328, 2018), the last good to 8%. The cores are frozen, so their polarisation is left out. The atoms described are any H, any hydroxyl's O, the nearest metal to any H on metal and, where electrons are trapped, the nearby metal or pair of metals whose spheres gain most s electrons in r²SCAN. Beside an H, those must also match the metals that hold the electrons in our DFT code. If that leaves no O or no metal, the most changed one is added, which is that within 4 Å whose 1s level the defect moves most, up or down. In, Ga and Zn count as bonded to O within 2.65, 2.35 and 2.5 Å, and to H within 2.45, 2.2 and 2.25, and H to O within 1.3. Against PySCF's r²SCAN with all electrons in 11 small molecules, the gradients at In, Ga and Zn were on average 10 to 12% too small with the usual potentials, and 2 to 4% with semicore ones, which free the next s and p shells. With either they were about 4% too small at O, and 3% too large at H. In four cells of amorphous InGaZnO₄, semicore potentials raised In's by 10%, Ga's by 9% and Zn's by 4%. No value here is corrected for that. In five defects' cells with the usual potentials, a cutoff of 600 eV or four k-points moved an element's in r²SCAN by under 1% on average. No larger cell was tried, and no second code has repeated a film. Against seven measured couplings of Zn, Ga and O in crystalline oxides and hydroxides, r²SCAN's median miss was 20%, which misses our bar of 15%, LAK's 20% and HSE06's 18%. r²SCAN's were 20 to 26% too small at three Ga, 43% at the one Zn, and up to 17% too large at three O. With semicore potentials, which we tried afterwards, its median miss was 18%. We found none at In or H, or in a film."], "members": [{"member": "cell 1, site 100, Ga 45 (3 O)", "r²SCAN": 33.3, "LAK": 34.7, "HSE06": 35.0}, {"member": "cell 1, site 100, Ga 46 (3 O)", "r²SCAN": 13.1, "LAK": 13.4, "HSE06": 13.5}, {"r²SCAN": 28.4, "LAK": 28.8, "HSE06": 29.2}, {"member": "cell 2, site 106, Ga 29 (3 O)", "r²SCAN": 21.8, "LAK": 23.1, "HSE06": 23.3}, {"member": "cell 2, site 154, Ga 31 (3 O)", "r²SCAN": 16.4}, {"member": "cell 2, site 154, Ga 42 (3 O)", "r²SCAN": 15.5, "LAK": 15.9, "HSE06": 15.9}, {"member": "cell 2, site 90, Ga 35 (3 O)", "r²SCAN": 22.6, "HSE06": 24.0}, {"member": "cell 3, site 115, Ga 47 (3 O)", "r²SCAN": 10.9, "LAK": 11.5, "HSE06": 11.6}, {"member": "cell 3, site 72, Ga 43 (3 O)"}, {"member": "cell 3, site 85, Ga 40 (3 O)", "LAK": 18.8, "HSE06": 19.1}, {"member": "cell 4, site 108, Ga 37 (3 O)", "r²SCAN": 15.2, "LAK": 16.3, "HSE06": 16.1}, {"member": "cell 4, site 151, Ga 45 (3 O)", "r²SCAN": 29.3, "LAK": 30.9, "HSE06": 30.7}, {"member": "cell 4, site 88, Ga 47 (3 O)", "r²SCAN": 17.9, "LAK": 18.7, "HSE06": 18.5}, {"member": "cell 4, site 98, Ga 31 (3 O)", "r²SCAN": 20.3, "LAK": 21.7, "HSE06": 21.1}, {"member": "cell 6, site 148, Ga 47 (3 O)", "r²SCAN": 8.7, "LAK": 9.7, "HSE06": 9.2}, {"r²SCAN": 19.4, "LAK": 20.5, "HSE06": 20.4}, {"member": "cell 7, site 81, Ga 29 (2 O)", "r²SCAN": 48.5, "LAK": 49.2, "HSE06": 49.6}, {"r²SCAN": 20.8, "LAK": 22.3, "HSE06": 22.2}, {"member": "cell 8, site 93, Ga 41 (3 O)", "r²SCAN": 13.1, "LAK": 13.9, "HSE06": 14.1}]}, {"quantity": "the size of ¹¹⁵In's C_Q at the most changed metal within 4 Å at charge +2, in MHz", "methods_and_checks": ["Plane-wave PAW DFT in VASP 6.6.1, with the potentials In_d, Ga_d_GW, Zn, O and H, at 450 eV, in a periodic amorphous cell of about 72 metal atoms, made self-consistent at the one k-point (¼, ¼, ¼). Each run begins with a rough one in PBEsol, which in a charged cell gives a BRMIX warning, as it starts from neutral atoms. Every run is a single point at a structure that r²SCAN relaxed in our DFT code, in a cell that a learned potential had quenched. A defect's structure is a minimum from a search about one site. It needn't be the lowest there, nor its charge the stable one. The cell has one defect for about 100 O, and a uniform background cancels any charge. Its O are matched to the perfect film's by the least movement, which also names any vacant site, and a distance from the defect is from the nearest of that site and its H. r²SCAN and LAK are meta-GGAs, and HSE06 is a screened hybrid. A quadrupole coupling, as NMR sees it, is C_Q = eQV_zz/h, where V_zz is the largest principal value in size of the electric field gradient at the nucleus, with the atoms at rest and no spin. η is that tensor's asymmetry, from 0 to 1, and near 1 the sign of C_Q means little. Q is 2.85783 for ²H, −25.58 for ¹⁷O, 772 for ¹¹⁵In, 107 for ⁷¹Ga and 122 for ⁶⁷Zn, in mb (Pyykkö, Mol. Phys. 116, 1328, 2018), the last good to 8%. The cores are frozen, so their polarisation is left out. The atoms described are any H, any hydroxyl's O, the nearest metal to any H on metal and, where electrons are trapped, the nearby metal or pair of metals whose spheres gain most s electrons in r²SCAN. Beside an H, those must also match the metals that hold the electrons in our DFT code. If that leaves no O or no metal, the most changed one is added, which is that within 4 Å whose 1s level the defect moves most, up or down. In, Ga and Zn count as bonded to O within 2.65, 2.35 and 2.5 Å, and to H within 2.45, 2.2 and 2.25, and H to O within 1.3. Against PySCF's r²SCAN with all electrons in 11 small molecules, the gradients at In, Ga and Zn were on average 10 to 12% too small with the usual potentials, and 2 to 4% with semicore ones, which free the next s and p shells. With either they were about 4% too small at O, and 3% too large at H. In four cells of amorphous InGaZnO₄, semicore potentials raised In's by 10%, Ga's by 9% and Zn's by 4%. No value here is corrected for that. In five defects' cells with the usual potentials, a cutoff of 600 eV or four k-points moved an element's in r²SCAN by under 1% on average. No larger cell was tried, and no second code has repeated a film. Against seven measured couplings of Zn, Ga and O in crystalline oxides and hydroxides, r²SCAN's median miss was 20%, which misses our bar of 15%, LAK's 20% and HSE06's 18%. r²SCAN's were 20 to 26% too small at three Ga, 43% at the one Zn, and up to 17% too large at three O. With semicore potentials, which we tried afterwards, its median miss was 18%. We found none at In or H, or in a film."], "members": [{"member": "cell 1, site 100, In 6 (4 O)", "note": "Its form leaves a lasting rearrangement of the film. Its form lies over another that a wider search found at its site.", "r²SCAN": 217.0, "LAK": 214.0, "HSE06": 231.0}, {"member": "cell 1, site 100, from a later search, In 6 (4 O)", "note": "Its form leaves a lasting rearrangement of the film.", "r²SCAN": 215.0, "LAK": 212.0, "HSE06": 230.0}, {"note": "Its form leaves a lasting rearrangement of the film.", "r²SCAN": 266.0, "LAK": 262.0, "HSE06": 279.0}, {"note": "Its form lies over another that a wider search found at its site.", "r²SCAN": 277.0, "LAK": 272.0, "HSE06": 293.0}, {"member": "cell 2, site 106, from a later search, In 22 (6 O)", "note": "Its form leaves a lasting rearrangement of the film.", "LAK": 134.0, "HSE06": 142.0}, {"member": "cell 2, site 154, In 10 (5 O)", "r²SCAN": 356.0, "LAK": 351.0, "HSE06": 374.0}, {"member": "cell 4, site 108, In 17 (5 O)", "r²SCAN": 308.0, "LAK": 307.0, "HSE06": 324.0}, {"member": "cell 4, site 151, In 1 (5 O)", "r²SCAN": 473.0, "LAK": 469.0, "HSE06": 502.0}, {"member": "cell 4, site 98, In 7 (6 O)", "r²SCAN": 355.0, "LAK": 351.0, "HSE06": 374.0}, {"member": "cell 6, site 91, In 0 (4 O)", "r²SCAN": 440.0, "LAK": 435.0, "HSE06": 464.0}, {"r²SCAN": 94.0, "LAK": 92.0, "HSE06": 101.0}, {"member": "cell 7, site 75, In 13 (6 O)", "note": "Its form leaves a lasting rearrangement of the film.", "r²SCAN": 195.0, "LAK": 193.0, "HSE06": 207.0}, {"r²SCAN": 113.0}, {"member": "cell 8, site 166, In 8 (5 O)", "r²SCAN": 214.0, "LAK": 210.0, "HSE06": 227.0}, {"member": "cell 8, site 93, from a later search, In 1 (5 O)", "note": "Its form leaves a lasting rearrangement of the film.", "r²SCAN": 345.0, "LAK": 341.0, "HSE06": 371.0}]}, {"quantity": "the size of ¹⁷O's C_Q at the most changed O within 4 Å at charge 0, in MHz", "methods_and_checks": ["Plane-wave PAW DFT in VASP 6.6.1, with the potentials In_d, Ga_d_GW, Zn, O and H, at 450 eV, in a periodic amorphous cell of about 72 metal atoms, made self-consistent at the one k-point (¼, ¼, ¼). Each run begins with a rough one in PBEsol, which in a charged cell gives a BRMIX warning, as it starts from neutral atoms. Every run is a single point at a structure that r²SCAN relaxed in our DFT code, in a cell that a learned potential had quenched. A defect's structure is a minimum from a search about one site. It needn't be the lowest there, nor its charge the stable one. The cell has one defect for about 100 O, and a uniform background cancels any charge. Its O are matched to the perfect film's by the least movement, which also names any vacant site, and a distance from the defect is from the nearest of that site and its H. r²SCAN and LAK are meta-GGAs, and HSE06 is a screened hybrid. A quadrupole coupling, as NMR sees it, is C_Q = eQV_zz/h, where V_zz is the largest principal value in size of the electric field gradient at the nucleus, with the atoms at rest and no spin. η is that tensor's asymmetry, from 0 to 1, and near 1 the sign of C_Q means little. Q is 2.85783 for ²H, −25.58 for ¹⁷O, 772 for ¹¹⁵In, 107 for ⁷¹Ga and 122 for ⁶⁷Zn, in mb (Pyykkö, Mol. Phys. 116, 1328, 2018), the last good to 8%. The cores are frozen, so their polarisation is left out. The atoms described are any H, any hydroxyl's O, the nearest metal to any H on metal and, where electrons are trapped, the nearby metal or pair of metals whose spheres gain most s electrons in r²SCAN. Beside an H, those must also match the metals that hold the electrons in our DFT code. If that leaves no O or no metal, the most changed one is added, which is that within 4 Å whose 1s level the defect moves most, up or down. In, Ga and Zn count as bonded to O within 2.65, 2.35 and 2.5 Å, and to H within 2.45, 2.2 and 2.25, and H to O within 1.3. Against PySCF's r²SCAN with all electrons in 11 small molecules, the gradients at In, Ga and Zn were on average 10 to 12% too small with the usual potentials, and 2 to 4% with semicore ones, which free the next s and p shells. With either they were about 4% too small at O, and 3% too large at H. In four cells of amorphous InGaZnO₄, semicore potentials raised In's by 10%, Ga's by 9% and Zn's by 4%. No value here is corrected for that. In five defects' cells with the usual potentials, a cutoff of 600 eV or four k-points moved an element's in r²SCAN by under 1% on average. No larger cell was tried, and no second code has repeated a film. Against seven measured couplings of Zn, Ga and O in crystalline oxides and hydroxides, r²SCAN's median miss was 20%, which misses our bar of 15%, LAK's 20% and HSE06's 18%. r²SCAN's were 20 to 26% too small at three Ga, 43% at the one Zn, and up to 17% too large at three O. With semicore potentials, which we tried afterwards, its median miss was 18%. We found none at In or H, or in a film."], "members": [{"member": "cell 1, site 100, O 138 (InGaZn)", "r²SCAN": 5.04, "LAK": 4.68, "HSE06": 5.26}, {"note": "Its form leaves a lasting rearrangement of the film.", "r²SCAN": 2.99, "LAK": 2.89, "HSE06": 3.07}, {"r²SCAN": 3.43, "LAK": 3.2, "HSE06": 3.68}, {"member": "cell 2, site 106, O 123 (InGaZn)", "r²SCAN": 5.06, "LAK": 4.79, "HSE06": 5.22}, {"member": "cell 2, site 154, O 85 (InGaZn)", "r²SCAN": 5.13, "LAK": 4.81, "HSE06": 5.34}, {"member": "cell 2, site 90, O 77 (In3Ga)", "r²SCAN": 1.46, "LAK": 1.38, "HSE06": 1.5}, {"member": "cell 2, site 92, O 142 (InGa2)", "r²SCAN": 4.93, "LAK": 4.66, "HSE06": 5.13}, {"note": "Its form leaves a lasting rearrangement of the film."}, {"member": "cell 3, site 115, O 130 (Ga3)", "r²SCAN": 5.14, "LAK": 4.73, "HSE06": 5.41}, {"member": "cell 3, site 85, O 85 (Ga2Zn2)", "r²SCAN": 1.93, "LAK": 1.83, "HSE06": 1.98}, {"member": "cell 4, site 108, O 166 (Ga2Zn2)", "r²SCAN": 2.61, "LAK": 2.45, "HSE06": 2.74}, {"member": "cell 4, site 151, O 129 (In3)", "r²SCAN": 3.5, "LAK": 3.32, "HSE06": 3.71}, {"r²SCAN": 2.58, "LAK": 2.48}, {"member": "cell 4, site 98, O 130 (Ga2Zn2)", "r²SCAN": 2.96, "LAK": 2.73, "HSE06": 3.07}, {"note": "Its form leaves a lasting rearrangement of the film."}, {"member": "cell 5, site 127, O 108 (InGaZn)", "r²SCAN": 3.73, "LAK": 3.54, "HSE06": 3.87}, {"member": "cell 5, site 91, O 145 (GaZn2)", "note": "Its form is shallow in r²SCAN, and may ionise in a larger cell.", "r²SCAN": 4.63, "LAK": 4.29, "HSE06": 4.82}, {"member": "cell 6, site 148, O 113 (InGa2)", "r²SCAN": 5.65, "LAK": 5.37, "HSE06": 5.84}, {"member": "cell 6, site 88, O 76 (InZn3)", "r²SCAN": 3.45, "LAK": 3.37, "HSE06": 3.48}, {"r²SCAN": 5.33, "HSE06": 5.51}, {"r²SCAN": 3.65, "LAK": 3.41, "HSE06": 3.88}, {"note": "Its form is shallow in r²SCAN, and may ionise in a larger cell.", "r²SCAN": 5.67, "LAK": 5.23, "HSE06": 5.86}, {"member": "cell 7, site 75, O 147 (In3Zn)", "r²SCAN": 2.83, "LAK": 2.59, "HSE06": 2.96}, {"member": "cell 7, site 81, O 164 (In3)", "r²SCAN": 3.94, "LAK": 3.7, "HSE06": 4.13}, {"r²SCAN": 2.92, "LAK": 2.77, "HSE06": 2.97}, {"member": "cell 8, site 166, O 130 (In2Ga2)", "r²SCAN": 2.69, "LAK": 2.62}, {"member": "cell 8, site 93, O 107 (GaZn2)", "r²SCAN": 4.91, "LAK": 4.64, "HSE06": 5.09}]}, {"quantity": "the size of ¹⁷O's C_Q at the most changed O within 4 Å at charge +2, in MHz", "methods_and_checks": ["Plane-wave PAW DFT in VASP 6.6.1, with the potentials In_d, Ga_d_GW, Zn, O and H, at 450 eV, in a periodic amorphous cell of about 72 metal atoms, made self-consistent at the one k-point (¼, ¼, ¼). Each run begins with a rough one in PBEsol, which in a charged cell gives a BRMIX warning, as it starts from neutral atoms. Every run is a single point at a structure that r²SCAN relaxed in our DFT code, in a cell that a learned potential had quenched. A defect's structure is a minimum from a search about one site. It needn't be the lowest there, nor its charge the stable one. The cell has one defect for about 100 O, and a uniform background cancels any charge. Its O are matched to the perfect film's by the least movement, which also names any vacant site, and a distance from the defect is from the nearest of that site and its H. r²SCAN and LAK are meta-GGAs, and HSE06 is a screened hybrid. A quadrupole coupling, as NMR sees it, is C_Q = eQV_zz/h, where V_zz is the largest principal value in size of the electric field gradient at the nucleus, with the atoms at rest and no spin. η is that tensor's asymmetry, from 0 to 1, and near 1 the sign of C_Q means little. Q is 2.85783 for ²H, −25.58 for ¹⁷O, 772 for ¹¹⁵In, 107 for ⁷¹Ga and 122 for ⁶⁷Zn, in mb (Pyykkö, Mol. Phys. 116, 1328, 2018), the last good to 8%. The cores are frozen, so their polarisation is left out. The atoms described are any H, any hydroxyl's O, the nearest metal to any H on metal and, where electrons are trapped, the nearby metal or pair of metals whose spheres gain most s electrons in r²SCAN. Beside an H, those must also match the metals that hold the electrons in our DFT code. If that leaves no O or no metal, the most changed one is added, which is that within 4 Å whose 1s level the defect moves most, up or down. In, Ga and Zn count as bonded to O within 2.65, 2.35 and 2.5 Å, and to H within 2.45, 2.2 and 2.25, and H to O within 1.3. Against PySCF's r²SCAN with all electrons in 11 small molecules, the gradients at In, Ga and Zn were on average 10 to 12% too small with the usual potentials, and 2 to 4% with semicore ones, which free the next s and p shells. With either they were about 4% too small at O, and 3% too large at H. In four cells of amorphous InGaZnO₄, semicore potentials raised In's by 10%, Ga's by 9% and Zn's by 4%. No value here is corrected for that. In five defects' cells with the usual potentials, a cutoff of 600 eV or four k-points moved an element's in r²SCAN by under 1% on average. No larger cell was tried, and no second code has repeated a film. Against seven measured couplings of Zn, Ga and O in crystalline oxides and hydroxides, r²SCAN's median miss was 20%, which misses our bar of 15%, LAK's 20% and HSE06's 18%. r²SCAN's were 20 to 26% too small at three Ga, 43% at the one Zn, and up to 17% too large at three O. With semicore potentials, which we tried afterwards, its median miss was 18%. We found none at In or H, or in a film."], "members": [{"member": "cell 1, site 100, O 91 (In2Ga2)", "note": "Its form leaves a lasting rearrangement of the film. Its form lies over another that a wider search found at its site.", "r²SCAN": 3.14, "LAK": 3.06, "HSE06": 3.18}, {"member": "cell 1, site 100, from a later search, O 91 (In2Ga2)", "note": "Its form leaves a lasting rearrangement of the film.", "r²SCAN": 3.08, "LAK": 3.01, "HSE06": 3.12}, {"note": "Its form lies over another that a wider search found at its site.", "r²SCAN": 3.67, "LAK": 3.6, "HSE06": 3.74}, {"note": "Its form leaves a lasting rearrangement of the film.", "r²SCAN": 3.54, "LAK": 3.34, "HSE06": 3.77}, {"note": "Its form lies over another that a wider search found at its site.", "r²SCAN": 3.15, "LAK": 3.09, "HSE06": 3.2}, {"member": "cell 2, site 106, O 81 (InGa2Zn)", "note": "Its form lies over another that a wider search found at its site.", "LAK": 4.42, "HSE06": 4.83}, {"member": "cell 2, site 106, from a later search, O 163 (InZn3)", "note": "Its form leaves a lasting rearrangement of the film.", "r²SCAN": 3.15, "LAK": 2.95}, {"r²SCAN": 6.51, "LAK": 6.01, "HSE06": 6.8}, {"member": "cell 2, site 90, O 103 (In2Ga2)", "note": "Its form lies over another that a wider search found at its site.", "r²SCAN": 1.64, "LAK": 1.67, "HSE06": 1.6}, {"member": "cell 2, site 92, O 83 (In2Zn2)", "r²SCAN": 3.99, "LAK": 3.79, "HSE06": 4.21}, {"note": "Its form leaves a lasting rearrangement of the film.", "r²SCAN": 2.83, "LAK": 2.66, "HSE06": 2.88}, {"member": "cell 3, site 115, O 153 (InGaZn)", "note": "Its form leaves a lasting rearrangement of the film. Its form lies over another that a wider search found at its site. Its form relaxes to another structure in HSE06.", "r²SCAN": 4.35, "LAK": 3.97, "HSE06": 4.59}, {"member": "cell 3, site 115, from a later search, O 165 (In3Ga)", "note": "Its form leaves a lasting rearrangement of the film.", "r²SCAN": 1.49, "LAK": 1.39, "HSE06": 1.52}, {"member": "cell 3, site 72, O 149 (InGaZn2)", "note": "Its form leaves a lasting rearrangement of the film.", "r²SCAN": 2.29, "LAK": 2.19, "HSE06": 2.41}, {"note": "Its form lies over another that a wider search found at its site.", "r²SCAN": 2.66, "LAK": 2.57, "HSE06": 2.7}, {"r²SCAN": 2.98, "LAK": 2.91, "HSE06": 3.0}, {"member": "cell 4, site 108, O 143 (InGaZn)", "r²SCAN": 4.4, "HSE06": 4.65}, {"member": "cell 4, site 151, O 106 (InGa2)", "r²SCAN": 3.57, "LAK": 3.35, "HSE06": 3.68}, {"member": "cell 4, site 88, O 87 (In2Ga)", "note": "Its form leaves a lasting rearrangement of the film. Its form lies over another that a wider search found at its site."}, {"r²SCAN": 5.81, "LAK": 5.43, "HSE06": 6.05}, {"note": "Its form leaves a lasting rearrangement of the film.", "r²SCAN": 3.11, "LAK": 2.92, "HSE06": 3.27}, {"member": "cell 5, site 127, O 129 (InGaZn)", "r²SCAN": 4.15, "LAK": 3.9, "HSE06": 4.33}, {"member": "cell 5, site 73, O 99 (InGa2Zn)", "note": "Its form lies over another that a wider search found at its site.", "r²SCAN": 3.05, "LAK": 2.9, "HSE06": 3.21}, {"member": "cell 5, site 91, O 139 (In2GaZn)", "r²SCAN": 2.23, "LAK": 2.2, "HSE06": 2.25}, {"note": "Its form leaves a lasting rearrangement of the film. Its form lies over another that a wider search found at its site.", "r²SCAN": 3.8, "LAK": 3.53, "HSE06": 4.05}, {"member": "cell 6, site 148, O 155 (Ga2Zn)", "note": "Its form leaves a lasting rearrangement of the film.", "r²SCAN": 5.97, "LAK": 5.63}, {"member": "cell 6, site 88, O 145 (In2GaZn)", "note": "Its form lies over another that a wider search found at its site.", "r²SCAN": 2.91, "HSE06": 3.0}, {"member": "cell 6, site 91, O 100 (In3Ga)", "r²SCAN": 3.09, "LAK": 3.07, "HSE06": 3.07}, {"note": "Its form lies over another that a wider search found at its site.", "r²SCAN": 5.72, "HSE06": 5.84}, {"note": "Its form leaves a lasting rearrangement of the film. Its form lies over another that a wider search found at its site."}, {"r²SCAN": 6.36, "LAK": 6.0, "HSE06": 6.58}, {"member": "cell 7, site 75, O 147 (In3Zn)", "note": "Its form leaves a lasting rearrangement of the film.", "r²SCAN": 3.3, "LAK": 3.18, "HSE06": 3.45}, {"member": "cell 7, site 81, O 90 (GaZn3)", "note": "Its form leaves a lasting rearrangement of the film.", "r²SCAN": 3.11, "HSE06": 3.27}, {"r²SCAN": 4.46, "LAK": 4.24, "HSE06": 4.57}, {"r²SCAN": 2.12, "LAK": 2.03, "HSE06": 2.16}, {"member": "cell 8, site 166, O 130 (In2Ga2)", "r²SCAN": 2.19, "LAK": 2.19, "HSE06": 2.16}, {"member": "cell 8, site 93, O 122 (In2Zn)", "note": "Its form lies over another that a wider search found at its site.", "r²SCAN": 6.91, "LAK": 6.43, "HSE06": 7.18}, {"member": "cell 8, site 93, from a later search, O 117 (In3)", "note": "Its form leaves a lasting rearrangement of the film.", "r²SCAN": 4.68, "LAK": 4.45, "HSE06": 4.87}]}, {"quantity": "the size of ¹¹⁵In's C_Q at a metal with a share of the trapped electrons at charge 0, in MHz", "methods_and_checks": ["Plane-wave PAW DFT in VASP 6.6.1, with the potentials In_d, Ga_d_GW, Zn, O and H, at 450 eV, in a periodic amorphous cell of about 72 metal atoms, made self-consistent at the one k-point (¼, ¼, ¼). Each run begins with a rough one in PBEsol, which in a charged cell gives a BRMIX warning, as it starts from neutral atoms. Every run is a single point at a structure that r²SCAN relaxed in our DFT code, in a cell that a learned potential had quenched. A defect's structure is a minimum from a search about one site. It needn't be the lowest there, nor its charge the stable one. The cell has one defect for about 100 O, and a uniform background cancels any charge. Its O are matched to the perfect film's by the least movement, which also names any vacant site, and a distance from the defect is from the nearest of that site and its H. r²SCAN and LAK are meta-GGAs, and HSE06 is a screened hybrid. A quadrupole coupling, as NMR sees it, is C_Q = eQV_zz/h, where V_zz is the largest principal value in size of the electric field gradient at the nucleus, with the atoms at rest and no spin. η is that tensor's asymmetry, from 0 to 1, and near 1 the sign of C_Q means little. Q is 2.85783 for ²H, −25.58 for ¹⁷O, 772 for ¹¹⁵In, 107 for ⁷¹Ga and 122 for ⁶⁷Zn, in mb (Pyykkö, Mol. Phys. 116, 1328, 2018), the last good to 8%. The cores are frozen, so their polarisation is left out. The atoms described are any H, any hydroxyl's O, the nearest metal to any H on metal and, where electrons are trapped, the nearby metal or pair of metals whose spheres gain most s electrons in r²SCAN. Beside an H, those must also match the metals that hold the electrons in our DFT code. If that leaves no O or no metal, the most changed one is added, which is that within 4 Å whose 1s level the defect moves most, up or down. In, Ga and Zn count as bonded to O within 2.65, 2.35 and 2.5 Å, and to H within 2.45, 2.2 and 2.25, and H to O within 1.3. Against PySCF's r²SCAN with all electrons in 11 small molecules, the gradients at In, Ga and Zn were on average 10 to 12% too small with the usual potentials, and 2 to 4% with semicore ones, which free the next s and p shells. With either they were about 4% too small at O, and 3% too large at H. In four cells of amorphous InGaZnO₄, semicore potentials raised In's by 10%, Ga's by 9% and Zn's by 4%. No value here is corrected for that. In five defects' cells with the usual potentials, a cutoff of 600 eV or four k-points moved an element's in r²SCAN by under 1% on average. No larger cell was tried, and no second code has repeated a film. Against seven measured couplings of Zn, Ga and O in crystalline oxides and hydroxides, r²SCAN's median miss was 20%, which misses our bar of 15%, LAK's 20% and HSE06's 18%. r²SCAN's were 20 to 26% too small at three Ga, 43% at the one Zn, and up to 17% too large at three O. With semicore potentials, which we tried afterwards, its median miss was 18%. We found none at In or H, or in a film."], "members": [{"note": "Its form leaves a lasting rearrangement of the film.", "r²SCAN": 471.0, "LAK": 482.0, "HSE06": 499.0}, {"member": "cell 2, site 92, In 0 (5 O)", "r²SCAN": 274.0, "LAK": 281.0, "HSE06": 289.0}, {"member": "cell 2, site 92, In 23 (4 O)", "r²SCAN": 333.0, "LAK": 338.0, "HSE06": 352.0}, {"note": "Its form leaves a lasting rearrangement of the film."}, {"member": "cell 3, site 115, In 2 (4 O)", "r²SCAN": 323.0, "LAK": 335.0, "HSE06": 350.0}, {"member": "cell 4, site 88, In 2 (5 O)", "r²SCAN": 141.0, "LAK": 152.0, "HSE06": 154.0}, {"member": "cell 4, site 98, In 5 (4 O)", "r²SCAN": 409.0, "LAK": 418.0, "HSE06": 436.0}, {"note": "Its form leaves a lasting rearrangement of the film."}, {"member": "cell 5, site 127, In 17 (4 O)", "r²SCAN": 129.0, "LAK": 136.0}, {"member": "cell 5, site 91, In 12 (4 O)", "note": "Its form is shallow in r²SCAN, and may ionise in a larger cell.", "r²SCAN": 335.0, "LAK": 344.0, "HSE06": 359.0}, {"member": "cell 6, site 88, In 10 (5 O)", "r²SCAN": 285.0, "LAK": 297.0, "HSE06": 305.0}, {"member": "cell 6, site 88, In 4 (3 O)", "r²SCAN": 232.0, "LAK": 236.0, "HSE06": 247.0}, {"member": "cell 6, site 91, In 19 (4 O)", "r²SCAN": 245.0, "LAK": 253.0, "HSE06": 261.0}, {"r²SCAN": 220.0, "LAK": 223.0, "HSE06": 233.0}, {"note": "Its form is shallow in r²SCAN, and may ionise in a larger cell.", "r²SCAN": 68.0, "HSE06": 77.0}, {"note": "Its form is shallow in r²SCAN, and may ionise in a larger cell.", "r²SCAN": 174.0, "LAK": 176.0, "HSE06": 187.0}, {"member": "cell 7, site 75, In 15 (4 O)", "r²SCAN": 302.0, "LAK": 306.0, "HSE06": 320.0}, {"member": "cell 7, site 75, In 8 (5 O)", "r²SCAN": 128.0, "LAK": 124.0, "HSE06": 134.0}, {"member": "cell 8, site 166, In 12 (3 O)", "r²SCAN": 410.0, "LAK": 421.0, "HSE06": 430.0}, {"member": "cell 8, site 93, In 15 (4 O)", "r²SCAN": 129.0, "LAK": 128.0, "HSE06": 138.0}]}, {"quantity": "the size of ⁶⁷Zn's C_Q at the most changed metal within 4 Å at charge +2, in MHz", "methods_and_checks": ["Plane-wave PAW DFT in VASP 6.6.1, with the potentials In_d, Ga_d_GW, Zn, O and H, at 450 eV, in a periodic amorphous cell of about 72 metal atoms, made self-consistent at the one k-point (¼, ¼, ¼). Each run begins with a rough one in PBEsol, which in a charged cell gives a BRMIX warning, as it starts from neutral atoms. Every run is a single point at a structure that r²SCAN relaxed in our DFT code, in a cell that a learned potential had quenched. A defect's structure is a minimum from a search about one site. It needn't be the lowest there, nor its charge the stable one. The cell has one defect for about 100 O, and a uniform background cancels any charge. Its O are matched to the perfect film's by the least movement, which also names any vacant site, and a distance from the defect is from the nearest of that site and its H. r²SCAN and LAK are meta-GGAs, and HSE06 is a screened hybrid. A quadrupole coupling, as NMR sees it, is C_Q = eQV_zz/h, where V_zz is the largest principal value in size of the electric field gradient at the nucleus, with the atoms at rest and no spin. η is that tensor's asymmetry, from 0 to 1, and near 1 the sign of C_Q means little. Q is 2.85783 for ²H, −25.58 for ¹⁷O, 772 for ¹¹⁵In, 107 for ⁷¹Ga and 122 for ⁶⁷Zn, in mb (Pyykkö, Mol. Phys. 116, 1328, 2018), the last good to 8%. The cores are frozen, so their polarisation is left out. The atoms described are any H, any hydroxyl's O, the nearest metal to any H on metal and, where electrons are trapped, the nearby metal or pair of metals whose spheres gain most s electrons in r²SCAN. Beside an H, those must also match the metals that hold the electrons in our DFT code. If that leaves no O or no metal, the most changed one is added, which is that within 4 Å whose 1s level the defect moves most, up or down. In, Ga and Zn count as bonded to O within 2.65, 2.35 and 2.5 Å, and to H within 2.45, 2.2 and 2.25, and H to O within 1.3. Against PySCF's r²SCAN with all electrons in 11 small molecules, the gradients at In, Ga and Zn were on average 10 to 12% too small with the usual potentials, and 2 to 4% with semicore ones, which free the next s and p shells. With either they were about 4% too small at O, and 3% too large at H. In four cells of amorphous InGaZnO₄, semicore potentials raised In's by 10%, Ga's by 9% and Zn's by 4%. No value here is corrected for that. In five defects' cells with the usual potentials, a cutoff of 600 eV or four k-points moved an element's in r²SCAN by under 1% on average. No larger cell was tried, and no second code has repeated a film. Against seven measured couplings of Zn, Ga and O in crystalline oxides and hydroxides, r²SCAN's median miss was 20%, which misses our bar of 15%, LAK's 20% and HSE06's 18%. r²SCAN's were 20 to 26% too small at three Ga, 43% at the one Zn, and up to 17% too large at three O. With semicore potentials, which we tried afterwards, its median miss was 18%. We found none at In or H, or in a film."], "members": [{"note": "Its form lies over another that a wider search found at its site.", "r²SCAN": 40.2, "LAK": 40.6, "HSE06": 41.8}, {"member": "cell 2, site 106, Zn 63 (4 O)", "note": "Its form lies over another that a wider search found at its site.", "r²SCAN": 26.8, "LAK": 27.2, "HSE06": 27.9}, {"member": "cell 2, site 90, Zn 57 (4 O)", "note": "Its form lies over another that a wider search found at its site.", "r²SCAN": 30.1, "LAK": 30.4, "HSE06": 31.5}, {"member": "cell 2, site 92, Zn 56 (4 O)", "r²SCAN": 39.9, "LAK": 40.7, "HSE06": 40.3}, {"note": "Its form leaves a lasting rearrangement of the film.", "r²SCAN": 30.5, "LAK": 31.0, "HSE06": 30.9}, {"member": "cell 3, site 72, Zn 51 (3 O)", "note": "Its form leaves a lasting rearrangement of the film.", "r²SCAN": 50.8, "LAK": 51.5, "HSE06": 51.3}, {"member": "cell 3, site 85, Zn 64 (4 O)", "note": "Its form lies over another that a wider search found at its site.", "r²SCAN": 23.6, "HSE06": 23.8}, {"member": "cell 3, site 85, from a later search, Zn 64 (4 O)", "r²SCAN": 22.6, "LAK": 23.2, "HSE06": 22.9}, {"member": "cell 5, site 127, Zn 52 (3 O)", "r²SCAN": 50.4, "LAK": 51.1, "HSE06": 51.1}, {"member": "cell 5, site 91, Zn 49 (3 O)", "r²SCAN": 54.8, "LAK": 55.7, "HSE06": 55.1}, {"member": "cell 7, site 81, Zn 59 (4 O)", "note": "Its form leaves a lasting rearrangement of the film.", "r²SCAN": 19.8, "LAK": 20.0, "HSE06": 20.3}, {"member": "cell 8, site 93, Zn 61 (3 O)", "note": "Its form lies over another that a wider search found at its site.", "r²SCAN": 51.9, "LAK": 52.4, "HSE06": 52.9}]}, {"quantity": "the size of ⁶⁷Zn's C_Q at a metal with a share of the trapped electrons at charge 0, in MHz", "methods_and_checks": ["Plane-wave PAW DFT in VASP 6.6.1, with the potentials In_d, Ga_d_GW, Zn, O and H, at 450 eV, in a periodic amorphous cell of about 72 metal atoms, made self-consistent at the one k-point (¼, ¼, ¼). Each run begins with a rough one in PBEsol, which in a charged cell gives a BRMIX warning, as it starts from neutral atoms. Every run is a single point at a structure that r²SCAN relaxed in our DFT code, in a cell that a learned potential had quenched. A defect's structure is a minimum from a search about one site. It needn't be the lowest there, nor its charge the stable one. The cell has one defect for about 100 O, and a uniform background cancels any charge. Its O are matched to the perfect film's by the least movement, which also names any vacant site, and a distance from the defect is from the nearest of that site and its H. r²SCAN and LAK are meta-GGAs, and HSE06 is a screened hybrid. A quadrupole coupling, as NMR sees it, is C_Q = eQV_zz/h, where V_zz is the largest principal value in size of the electric field gradient at the nucleus, with the atoms at rest and no spin. η is that tensor's asymmetry, from 0 to 1, and near 1 the sign of C_Q means little. Q is 2.85783 for ²H, −25.58 for ¹⁷O, 772 for ¹¹⁵In, 107 for ⁷¹Ga and 122 for ⁶⁷Zn, in mb (Pyykkö, Mol. Phys. 116, 1328, 2018), the last good to 8%. The cores are frozen, so their polarisation is left out. The atoms described are any H, any hydroxyl's O, the nearest metal to any H on metal and, where electrons are trapped, the nearby metal or pair of metals whose spheres gain most s electrons in r²SCAN. Beside an H, those must also match the metals that hold the electrons in our DFT code. If that leaves no O or no metal, the most changed one is added, which is that within 4 Å whose 1s level the defect moves most, up or down. In, Ga and Zn count as bonded to O within 2.65, 2.35 and 2.5 Å, and to H within 2.45, 2.2 and 2.25, and H to O within 1.3. Against PySCF's r²SCAN with all electrons in 11 small molecules, the gradients at In, Ga and Zn were on average 10 to 12% too small with the usual potentials, and 2 to 4% with semicore ones, which free the next s and p shells. With either they were about 4% too small at O, and 3% too large at H. In four cells of amorphous InGaZnO₄, semicore potentials raised In's by 10%, Ga's by 9% and Zn's by 4%. No value here is corrected for that. In five defects' cells with the usual potentials, a cutoff of 600 eV or four k-points moved an element's in r²SCAN by under 1% on average. No larger cell was tried, and no second code has repeated a film. Against seven measured couplings of Zn, Ga and O in crystalline oxides and hydroxides, r²SCAN's median miss was 20%, which misses our bar of 15%, LAK's 20% and HSE06's 18%. r²SCAN's were 20 to 26% too small at three Ga, 43% at the one Zn, and up to 17% too large at three O. With semicore potentials, which we tried afterwards, its median miss was 18%. We found none at In or H, or in a film."], "members": [{"r²SCAN": 22.9, "LAK": 23.7}, {"member": "cell 2, site 106, Zn 65 (3 O)", "r²SCAN": 13.6, "LAK": 13.8, "HSE06": 13.9}, {"member": "cell 2, site 90, Zn 53 (3 O)", "r²SCAN": 11.7, "LAK": 12.8, "HSE06": 13.2}, {"note": "Its form leaves a lasting rearrangement of the film.", "r²SCAN": 17.7, "LAK": 18.2, "HSE06": 18.7}, {"member": "cell 3, site 72, Zn 51 (3 O)", "r²SCAN": 14.9, "LAK": 15.8, "HSE06": 16.0}, {"member": "cell 3, site 85, Zn 50 (3 O)", "r²SCAN": 20.9, "LAK": 21.6, "HSE06": 21.4}, {"member": "cell 4, site 108, Zn 50 (3 O)", "r²SCAN": 16.0, "LAK": 15.8, "HSE06": 16.3}, {"note": "Its form leaves a lasting rearrangement of the film.", "r²SCAN": 20.9, "LAK": 21.6, "HSE06": 21.9}, {"member": "cell 5, site 91, Zn 49 (3 O)", "note": "Its form is shallow in r²SCAN, and may ionise in a larger cell.", "r²SCAN": 11.6, "LAK": 11.3, "HSE06": 11.0}, {"r²SCAN": 11.0, "LAK": 11.2, "HSE06": 11.3}]}, {"quantity": "the size of ⁷¹Ga's C_Q at the most changed metal within 4 Å at charge +2, in MHz", "methods_and_checks": ["Plane-wave PAW DFT in VASP 6.6.1, with the potentials In_d, Ga_d_GW, Zn, O and H, at 450 eV, in a periodic amorphous cell of about 72 metal atoms, made self-consistent at the one k-point (¼, ¼, ¼). Each run begins with a rough one in PBEsol, which in a charged cell gives a BRMIX warning, as it starts from neutral atoms. Every run is a single point at a structure that r²SCAN relaxed in our DFT code, in a cell that a learned potential had quenched. A defect's structure is a minimum from a search about one site. It needn't be the lowest there, nor its charge the stable one. The cell has one defect for about 100 O, and a uniform background cancels any charge. Its O are matched to the perfect film's by the least movement, which also names any vacant site, and a distance from the defect is from the nearest of that site and its H. r²SCAN and LAK are meta-GGAs, and HSE06 is a screened hybrid. A quadrupole coupling, as NMR sees it, is C_Q = eQV_zz/h, where V_zz is the largest principal value in size of the electric field gradient at the nucleus, with the atoms at rest and no spin. η is that tensor's asymmetry, from 0 to 1, and near 1 the sign of C_Q means little. Q is 2.85783 for ²H, −25.58 for ¹⁷O, 772 for ¹¹⁵In, 107 for ⁷¹Ga and 122 for ⁶⁷Zn, in mb (Pyykkö, Mol. Phys. 116, 1328, 2018), the last good to 8%. The cores are frozen, so their polarisation is left out. The atoms described are any H, any hydroxyl's O, the nearest metal to any H on metal and, where electrons are trapped, the nearby metal or pair of metals whose spheres gain most s electrons in r²SCAN. Beside an H, those must also match the metals that hold the electrons in our DFT code. If that leaves no O or no metal, the most changed one is added, which is that within 4 Å whose 1s level the defect moves most, up or down. In, Ga and Zn count as bonded to O within 2.65, 2.35 and 2.5 Å, and to H within 2.45, 2.2 and 2.25, and H to O within 1.3. Against PySCF's r²SCAN with all electrons in 11 small molecules, the gradients at In, Ga and Zn were on average 10 to 12% too small with the usual potentials, and 2 to 4% with semicore ones, which free the next s and p shells. With either they were about 4% too small at O, and 3% too large at H. In four cells of amorphous InGaZnO₄, semicore potentials raised In's by 10%, Ga's by 9% and Zn's by 4%. No value here is corrected for that. In five defects' cells with the usual potentials, a cutoff of 600 eV or four k-points moved an element's in r²SCAN by under 1% on average. No larger cell was tried, and no second code has repeated a film. Against seven measured couplings of Zn, Ga and O in crystalline oxides and hydroxides, r²SCAN's median miss was 20%, which misses our bar of 15%, LAK's 20% and HSE06's 18%. r²SCAN's were 20 to 26% too small at three Ga, 43% at the one Zn, and up to 17% too large at three O. With semicore potentials, which we tried afterwards, its median miss was 18%. We found none at In or H, or in a film."], "members": [{"member": "cell 3, site 115, Ga 32 (4 O)", "note": "Its form leaves a lasting rearrangement of the film. Its form lies over another that a wider search found at its site. Its form relaxes to another structure in HSE06.", "r²SCAN": 10.5, "LAK": 10.5, "HSE06": 11.1}, {"member": "cell 3, site 115, from a later search, Ga 38 (4 O)", "note": "Its form leaves a lasting rearrangement of the film.", "r²SCAN": 30.2, "LAK": 30.2, "HSE06": 31.3}, {"member": "cell 4, site 88, Ga 30 (3 O)", "note": "Its form leaves a lasting rearrangement of the film. Its form lies over another that a wider search found at its site."}, {"note": "Its form leaves a lasting rearrangement of the film.", "r²SCAN": 16.1, "LAK": 16.1, "HSE06": 16.5}, {"member": "cell 5, site 73, Ga 32 (4 O)", "note": "Its form lies over another that a wider search found at its site.", "r²SCAN": 34.2, "LAK": 34.3, "HSE06": 35.6}, {"note": "Its form leaves a lasting rearrangement of the film. Its form lies over another that a wider search found at its site.", "r²SCAN": 28.7, "LAK": 28.9, "HSE06": 29.8}, {"member": "cell 6, site 148, Ga 47 (3 O)", "note": "Its form leaves a lasting rearrangement of the film.", "r²SCAN": 60.4, "LAK": 60.4, "HSE06": 63.2}, {"member": "cell 6, site 88, Ga 41 (4 O)", "note": "Its form lies over another that a wider search found at its site.", "r²SCAN": 32.4, "LAK": 32.4, "HSE06": 33.5}, {"note": "Its form lies over another that a wider search found at its site.", "r²SCAN": 65.8, "LAK": 65.8, "HSE06": 68.4}, {"note": "Its form leaves a lasting rearrangement of the film. Its form lies over another that a wider search found at its site."}, {"LAK": 26.6}]}]}